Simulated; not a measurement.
{"formula": "TaPt2Zn2", "space_group": "Cmmm", "property": "orbital make-up of the electronic states", "method": {"name": "r²SCAN, with Löwdin's projections of the states", "program": "our DFT code", "known_error": "In our tests on 61 crystals, our DFT code and VASP agreed within 0.05 eV on a centre and 1 point on a share nine times in ten, but another choice of orbitals often changes a share by 10 to 60% of itself, and typically moves a centre by 0.1 eV, or by 0.3 for an early metal's d and 0.7 for a metal's p."}, "notes": ["Our DFT code projects the states on free atoms' orbitals, made orthogonal by Löwdin's method, and our own script averages over energy, so counts and shares are approximate.", "A shell's centre is the mean energy of the middle 80% of its filled states, over all its element's atoms, and its marks are the means around their 10% and 90% points. Its count includes its share of the bonds, so a formally empty shell has one too.", "In our tests against measurement (in arXiv:1505.05245 and arXiv:2007.11150), r²SCAN put the d states of Zn and Cd 1.6 to 3.2 eV too high.", "Energies are from the Fermi level, and states are counted down to −12 eV, or −17 for Ta 5d and Zn 3d. A shell may have gaps between its marks, so its centre is a mean and needn't be a level. Weight in a distant band can pull a mark far out, and the centre too.", "Densities of states are of both spins, and are converged to about 5%, except beside narrow peaks and in dips. Those at the Fermi level are averaged over about 0.1 eV, so beside a steep edge they take in its tail.", "The rest of the states lies in shells that aren't named, such as most elements' outer s, or in no orbital, as between the atoms. Most metals' empty p shells aren't projected on, so their neighbours' counts and shares take in part of that weight.", "These states are calculated without spin–orbit coupling, which would split Pt 5d and Ta 5d."], "structure": {"cell": {"a": 4.023, "b": 13.49, "c": 2.754}, "sites": [["Ta", "2a", 0, 0, 0], ["Pt", "4j", 0, 0.3918, 0.5], ["Zn", "4i", 0, 0.2004, 0]], "relaxed_in": "r²SCAN", "starting_structure": "a calculated one from the Alexandria database"}, "values": {"filled_shells": {"Ta 5d": {"electrons_per_atom": 4.1, "centre_eV": -3.19, "lower_mark_eV": -6.4, "upper_mark_eV": -0.6}, "Pt 5d": {"electrons_per_atom": 9.0, "centre_eV": -4.15, "lower_mark_eV": -6.3, "upper_mark_eV": -2.1}, "Zn 3d": {"electrons_per_atom": 10.0, "centre_eV": -8.05, "lower_mark_eV": -8.6, "upper_mark_eV": -7.2}}, "states_at_the_fermi_level_per_eV_per_atom": 0.31, "mean_states_per_eV_per_atom_in_ranges_from_the_fermi_level": {"−1.5 to 0 eV": 0.38, "−0.3 to 0 eV": 0.3, "0 to 0.3 eV": 0.34, "0 to 1.5 eV": 0.49}, "shares_at_the_fermi_level_percent": {"Ta 5d": 46, "Pt 5d": 27, "Zn 3d": 1, "the rest": 26}, "states_at_the_fermi_level_per_eV_per_atom_of_its_element": {"Ta 5d": 0.72, "Pt 5d": 0.21, "Zn 3d": 0.006}}, "ground_state": {"method": "r²SCAN", "program": "our DFT code", "energy_above_hull_meV_per_atom": 96, "magnetic_order": "none"}, "notes_on_the_results": {"notes": ["Within 1.5 eV of the Fermi level the density of states, per eV and atom and averaged over about 0.1 eV, is highest (0.64) at +0.55 eV. Within 1.5 eV of the Fermi level it is lowest (0.30) at −0.20 eV."]}, "run_times": {"this_property": ["Our DFT code, r²SCAN single point with density of states (5 atoms, 1,053 k-points, 6,936-point k-mesh for the density of states): 17 s on 16 vCPUs (AMD EPYC)."]}}